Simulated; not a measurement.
{"formula": "SrCdBiH", "space_group": "P4/nmm", "property": "relaxed structure and formation energy", "method": {"name": "r²SCAN", "program": "our DFT code", "known_error": "On compounds other than oxides and halides in our tests, it missed measured formation enthalpies by 0.06 eV per atom and volumes by 1.6% on average. Its competing phases and elements may have used any of our builds. Put on one zero, their energies agreed within 0.13 meV per atom in nine of ten, but about one magnetic run in fifty ended in another state."}, "notes": ["A learned potential took the relaxation's first steps, and DFT finished it. No distortion of lower symmetry was looked for, except any that an order of spins or orbitals brings, so the crystal may be unstable against one.", "The values with spin–orbit coupling rest on a further run, with no atom moved. All the others leave it out. In our tests on six compounds, our DFT code and VASP differed by 0.01 eV per atom on average in the coupling's effect on the formation energy.", "The hull is built from a list of measured and predicted phases of these elements, in the same method. Most of those were relaxed by a learned potential and then loosely by DFT, which in a few left the potential's cell as it was.", "Without spin–orbit coupling, which lowers free atoms of Tl, Pb, Bi and Po, the cohesive energy is too high.", "The formation energy leaves out zero-point energy, which matters with so much hydrogen.", "The formation energy is relative to fcc Sr (ferromagnetic in r²SCAN, unlike the real metal; the moments lower that metal by about 8 meV per Sr atom), hcp Cd, rhombohedral Bi and H₂ molecules.", "Its two gaps alone don't show whether spin–orbit coupling has inverted the bands.", "Without spin–orbit coupling, the gap in r²SCAN of a compound of Pb, Bi or Po can be far wider than the real one, as it is in PbTe and Bi₂Te₃.", "With spin–orbit coupling a gap in r²SCAN is usually too narrow, unless the bands are inverted, so it needn't be nearer the real one than the gap without."], "structure": {"origin_choice": 2, "cell": {"a": 4.575, "c": 9.288}, "sites": [["Sr", "2c", 0.25, 0.25, 0.3734], ["Cd", "2a", 0.75, 0.25, 0], ["Bi", "2c", 0.25, 0.25, 0.7904], ["H", "2b", 0.75, 0.25, 0.5]], "relaxed_in": "r²SCAN", "before_relaxation": {"source": "a calculated one, made by putting other elements into a structure from the Materials Project or the Crystallography Open Database and relaxing it with the learned potential PET-OMat", "space_group": "P4/nmm", "origin_choice": 2, "cell": {"a": 4.644, "c": 9.04}, "sites": [["Sr", "2c", 0.25, 0.25, 0.3722], ["Cd", "2a", 0.75, 0.25, 0], ["Bi", "2c", 0.25, 0.25, 0.7824], ["H", "2b", 0.75, 0.25, 0.5]]}}, "values": {"formation_energy_eV_per_atom": -0.571, "energy_above_hull_meV_per_atom": 0, "cohesive_energy_eV_per_atom": 2.44, "band_gap_eV": 0.76, "gap_is_direct": true, "least_direct_gap_eV": 0.76, "density_g_per_cm3": 7.01, "volume_Å3_per_atom": 24.3, "magnetic_order": "none", "formation_energy_with_spin_orbit_eV_per_atom": -0.555, "band_gap_with_spin_orbit_eV": 0.19, "least_direct_gap_with_spin_orbit_eV": 0.19, "dimensions_of_bonding": 3, "is_polar": false, "nearest_neighbours_Å": {"Sr–H": 2.57, "Cd–Bi": 3.0}, "neighbours": {"Sr": "4 H at 2.57 Å and 4 Bi at 3.57 Å [1 more Bi at 3.87 Å]", "Cd": "4 Bi at 3.00 Å and 4 Cd at 3.23 Å", "Bi": "4 Cd at 3.00 Å and 4 Sr at 3.57 Å [1 more Sr at 3.87 Å]", "H": "4 Sr at 2.57 Å [HSr₄ tetrahedron, angles 102 to 126°]"}, "shortest_distances_of_other_pairs_Å": {"Sr–Sr": 4.0}, "lowest_mixture_of_other_formulas": [{"formula": "SrCd2Bi2", "space_group": "P-3m1", "share_of_atoms": 0.625, "formation_energy_eV_per_atom": -0.5, "structure_is_by_analogy": true}, {"formula": "SrH2", "space_group": "Pnma", "share_of_atoms": 0.375, "formation_energy_eV_per_atom": -0.661, "structure_is_from": "the Materials Project"}], "energy_above_that_mixture_meV_per_atom": -10}, "notes_on_the_results": {"notes": ["Through its 4 H, Sr shares edges with 4 Sr, and corners with 4 Sr (Sr–H–Sr 126°). That count leaves out Cd and Bi.", "Another structure of this formula, one from Alexandria in space group R-3m, lies 8 meV per atom above the crystal.", "No moments survive from a start with parallel spins.", "The band gap is direct, at Z."]}, "run_times": {"relaxation_and_ground_state": ["Our DFT code, r²SCAN single point, 4 runs (8 atoms): from 8 s (64 k-points) to 13 s (256 k-points) on 4 vCPUs (Intel Xeon), summing to 43 s.", "Our DFT code, r²SCAN relaxation (8 atoms, 100 k-points, 5 steps): 17 s on 4 vCPUs (Intel Xeon).", "Our DFT code, r²SCAN single point with band energies, 6 runs (8 atoms, 128 k-points): from 9 s (bands at 6 k-points) to 22 s (bands at 74 k-points) on 4 vCPUs (Intel Xeon), summing to 74 s.", "Our DFT code, r²SCAN+SOC single point with band energies (8 atoms, 64 k-points, bands at 10 k-points): 23 s on 4 vCPUs (Intel Xeon).", "Our DFT code, r²SCAN+SOC single point with band energies (8 atoms, 64 k-points, with a search for the band edges over many further k-points): 4 s on 16 vCPUs (AMD EPYC).", "Together these used 12 vCPU-minutes."]}}